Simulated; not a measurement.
{"formula": "Sr2Pd6SnP", "space_group": "R-3m", "property": "plasma frequency and Fermi velocity", "method": {"name": "r²SCAN", "program": "The DFT code and BoltzTraP2 26.3.1", "known_error": "In our tests on 28 metals, its plasma frequencies missed the measured ones by 13% in the median and were mostly too high, most of all in the magnets Fe and FeSn, at 1.7 and 2.6 times the measured."}, "notes": ["BoltzTraP2 interpolated the bands from 891 irreducible k-points. The sums over the Fermi surface are at 300 K, without spin–orbit coupling. The plasma frequency is Drude's, unscreened. All electrons are taken to have one mean free path λ, which isn't calculated. Correlations that make electrons heavier are left out."], "values": {"plasma_frequency_eV": 3.04, "rms_fermi_velocity_1e5_m_per_s": 3.99, "resistivity_times_mean_free_path_1e-16_ohm_m2": 23.6, "lowest_plasma_frequency_eV": 2.46, "highest_plasma_frequency_eV": 3.29, "resistivity_times_mean_free_path_along_best_axis_1e-16_ohm_m2": 20.8, "resistivity_times_mean_free_path_along_worst_axis_1e-16_ohm_m2": 32.3}, "structure": {"cell": {"a": 6.394, "c": 18.202}, "sites": [["Sr", "6c", 0, 0, 0.2743], ["Pd", "18h", 0.1456, 0.8544, 0.1137], ["Sn", "3a", 0, 0, 0], ["P", "3b", 0, 0, 0.5]], "relaxed_in": "r²SCAN", "starting_structure": "a calculated one from the Alexandria database"}, "ground_state": {"method": "r²SCAN", "program": "dft", "energy_above_hull_meV_per_atom": 50, "magnetic_order": "none"}, "notes_on_the_results": {"notes": ["The plasma frequency is 3.29 eV in the ab plane and 2.46 along c, with a root mean square of 3.04. On their own k-mesh, these sums have 0.48 states per eV and atom at the Fermi level.", "The resistivity times λ is 20.8 × 10⁻¹⁶ Ω m² in the ab plane and 32.3 along c, with a harmonic mean of 23.6."]}, "run_times": {"this_property": ["r²SCAN single point with band energies (10 atoms, 6×6×6 k-mesh, bands at 49 k-points): 13 s on 4 vCPUs (AMD EPYC).", "r²SCAN single point with band energies, 6 runs (10 atoms, 6×6×6 k-mesh): from 11 s (bands at 320 k-points) to 28 s (bands at 891 k-points) on 16 vCPUs (AMD EPYC), summing to 1.7 min.", "BoltzTraP2, band interpolation and Boltzmann transport, 4 runs (10 atoms, 4 bands): from 3 s (49 irreducible k-points) to 6 s (891 irreducible k-points) on 4 vCPUs (Intel Xeon), summing to 15 s.", "Together these used 29 vCPU-minutes."]}}